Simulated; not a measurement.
{"formula": "BaSrPdAu", "space_group": "F-43m", "property": "optical response and colour of a metal", "method": {"name": "r²SCAN", "program": "dft", "known_error": "In our tests on 21 metals, its reflectance near 633 nm missed the measured one by 4 percentage points in the median, but by 19 to 28 in copper, TiN and AuAl₂, and in an earlier test by 38 in VN."}, "notes": ["The spectrum is that of independent particles, without local fields or spin–orbit coupling. The free electrons' damping isn't calculated, but taken as 0.1 eV. The transitions between bands are smeared by 0.1 eV, and their lifetimes, which would smooth peaks and dips, are left out.", "A reflectance is a flat surface's at normal incidence, and the colour is that of its mirror reflection in daylight. They and ε are means over polarisations. The film is free-standing and has that mean ε, and the sunlight is AM1.5G. The sphere is far smaller than the wavelength, and a value for a range is a mean over photon energy.", "r²SCAN puts the filled d bands of Au too high, so any transitions from them begin too low, in a true metal by some tenths of an eV.", "The lowest plasmon is taken as the first energy at which ε₁ rises through zero with an ε₂ under 2, or under 5 if that zero is sharp. The strongest peak of energy loss can lie far higher."], "structure": {"cell": {"a": 7.701}, "sites": [["Ba", "4a", 0, 0, 0], ["Sr", "4b", 0.5, 0.5, 0.5], ["Pd", "4c", 0.25, 0.25, 0.25], ["Au", "4d", 0.75, 0.75, 0.75]], "relaxed_in": "r²SCAN", "starting_structure": "a calculated one from the Alexandria database"}, "values": {"unscreened_plasma_energy_of_free_electrons_eV": 4.32, "lowest_plasmon_eV": 1.2, "interband_onset_eV": null, "width_of_clear_window_above_plasmon_eV": 0.0, "reflectance_percent": {"450 nm": 53, "550 nm": 47, "633 nm": 49, "650 nm": 49}, "permittivity_at_633_nm": {"ε1": 2.9, "ε2": 18}, "interband_ε2": {"0.5 eV": 13, "0.75 eV": 4.3, "1 eV": 2.4, "1.25 eV": 1.9, "1.5 eV": 6.5, "2 eV": 17, "3 eV": 8.1, "5 eV": 4.9}, "colour_CIELAB": {"L*": 75, "a*": 2, "b*": -5, "C*": 5}, "sunlight_absorbed_by_an_opaque_piece_percent": 49, "daylight_through_a_10_nm_film_percent": 29, "absorption_of_a_small_sphere_in_water_um2_per_um3": {"400 to 700 nm": 20, "700 to 1350 nm": 11}, "mean_interband_ε2_from_800_to_2500_nm": 4.2}, "ground_state": {"method": "r²SCAN", "program": "dft", "energy_above_hull_meV_per_atom": 79, "magnetic_order": "none"}, "notes_on_the_results": {"notes": ["With the transitions between bands, the lowest plasmon lies at 1.20 eV, where the mean ε₁ rises through zero and ε₂, with the free electrons' part, is 2.8. With such a loss a zero counts only if its width is under a fifth of its energy, and this one's width is 0.13 eV, which depends on the assumed damping.", "Up to 8 eV, the mean ε₂ of the transitions between bands has local peaks of 18 at 1.9 eV, 6.4 at 5.4 eV and 3.3 at 7.6 eV. It is already over 1 at 0.3 eV, the lowest energy that is looked at, so no onset is given. It is over 1 at the plasmon, so no clear window, in which it would stay under 1, opens there.", "Between 0.5 and 5 eV, a small sphere of it in water absorbs with its most prominent peak at 3.54 eV, where its cross-section for each volume is 83 μm² per μm³ and ε is −2.2 + 4.2i. The sphere's plasmon needs ε₁ near −3.5 and a small ε₂."]}, "run_times": {"this_property": ["r²SCAN single point with independent-particle optics (4 atoms, 8×8×8 k-mesh, 77 bands, k·p interpolation between the k-points): 30 s on 4 vCPUs (Intel Xeon)."]}}